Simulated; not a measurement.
{"formula": "ThRu4P12", "space_group": "Im-3", "property": "dielectric response", "method": {"name": "r²SCAN perturbation theory, at 0 K", "program": "dft"}, "notes": ["The indices and the reflectance, at normal incidence, hold well below the gap and above the vibrations, and the polarisability is by Clausius and Mossotti's relation.", "Tensors have x along a and y in the plane of a and b, and a Born tensor is that of the atom at its site's listed position, with a row for each direction of the field.", "The listed frequencies are harmonic, at Γ and transverse, with each degenerate set given once. Stability away from Γ wasn't calculated.", "The values leave out spin–orbit coupling."], "caution": "Some of these results are doubtful; see the notes after them.", "values": {"static_permittivity": 37.4, "electronic_permittivity": 17.7, "ionic_permittivity": 19.7, "refractive_index": 4.21, "principal_refractive_indices": [4.206, 4.206, 4.206], "birefringence": 0.0, "reflectance_below_the_gap": 0.379, "electronic_polarisability_Å3_per_formula_unit": 53.3, "static_permittivity_tensor": [[37.4, 0, 0], [0, 37.4, 0], [0, 0, 37.4]], "electronic_permittivity_tensor": [[17.7, 0, 0], [0, 17.7, 0], [0, 0, 17.7]], "born_charges_e": [{"site": "Th", "mean": 6.51}, {"site": "Ru", "mean": -7.22, "tensor": [[-7.22, -0.48, -0.26], [-0.26, -7.22, -0.48], [-0.48, -0.26, -7.22]]}, {"site": "P", "mean": 1.87, "tensor": [[1.99, 0, 0], [0, 2.05, -0.69], [0, -0.19, 1.55]]}], "infrared_active_frequencies_cm-1": [67, 208, 224, 256, 293, 346, 391, 404], "permittivity_that_each_adds": [12.9, 0.09, 0.48, 0.78, 3.11, 2.21, 0.11, 0.04], "other_optical_frequencies_cm-1": [181, 212, 255, 306, 345, 365, 369, 375, 390, 408, 409, 427], "highest_polar_longitudinal_frequency_cm-1": 406}, "structure": {"cell": {"a": 8.074}, "sites": [["Th", "2a", 0, 0, 0], ["Ru", "8c", 0.25, 0.25, 0.25], ["P", "24g", 0, 0.144, 0.3557]], "relaxed_in": "r²SCAN", "starting_structure": "a calculated one from the Materials Project"}, "ground_state": {"method": "r²SCAN", "program": "dft", "energy_above_hull_meV_per_atom": 0, "magnetic_order": "none"}, "notes_on_the_results": {"notes": ["The k-mesh may be coarse for the vibrations. It wasn't refined further, since a small error in their forces would change the static permittivity by under 4%.", "The least direct gap is only 0.51 eV in r²SCAN, whose gaps are usually too narrow, so the electronic permittivity and the figures that grow with it may be too large. In our tests r²SCAN's ε∞ was 7% above measurement in GaAs, but 29% in Cu₂O, whose band edge has d states.", "Of the 19.7 that the ions add to the mean permittivity, 12.9 comes from the vibration at 67 cm⁻¹ (kinetic energy 74% Th, 15% Ru and 11% P), 3.11 from that at 293 cm⁻¹ (63% P and 37% Ru) and 2.21 from that at 346 cm⁻¹ (72% P and 28% Ru). The polar vibrations' mean frequency, weighted by what each adds and taken over inverse squares, is 82 cm⁻¹.", "The lowest optical vibration's kinetic energy is 74% Th, 15% Ru and 11% P, and the highest one's 100% P.", "With so narrow a gap the electronic permittivity can be far off.", "The structure's symmetry forbids piezoelectricity.", "The remaining notes are on the crystal's structure and ground state.", "In r²SCAN, a gap as narrow as this crystal's is often half the real one, or less."], "on_the_method": {"known_error": "In our tests against measurements, in r²SCAN, electronic permittivities over 5, in transition metals' compounds, were typically 16% too high (12 crystals), and static ones from 20 to 40 were 16% off (20, mostly measured at room temperature)."}}, "run_times": {"this_property": ["r²SCAN DFPT Γ-point phonons, permittivity and Born charges with their ground state (17 atoms, 6×6×6 k-mesh, further k-points of its own for the field's response): 79 s on 16 vCPUs (AMD EPYC)."]}}